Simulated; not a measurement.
{"formula": "Ti6NiBi2", "space_group": "P-62m", "property": "phonon-limited electrical resistivity", "method": {"name": "An attempt at harmonic phonons and their coupling to each spin's electrons by linear response in PBEsol, without spin–orbit coupling", "program": "dft", "known_error": "It leaves out magnons and disorder of the spins, and in our tests it gave 0.24 to 0.79 times the measured resistivities of seven magnets that are ordered at 300 K, and Fe's current a polarisation of 21%, against 77% measured in a film (arXiv:2412.20531)."}, "notes": ["It's in PBEsol since we don't run r²SCAN's linear response on magnets."], "caution": "The crystal's structure or ground state is in some doubt; see the notes after the results.", "structure": {"cell": {"a": 7.345, "c": 3.554}, "sites": [["Ti", "3f", 0.3793, 0, 0], ["Ti", "3g", 0.7711, 0, 0.5], ["Ni", "1a", 0, 0, 0], ["Bi", "2d", "1/3", "2/3", 0.5]], "relaxed_in": "r²SCAN", "starting_structure": "a calculated one from the Open Quantum Materials Database"}, "values": {"resistivity_300K_microohm_cm": null}, "ground_state": {"method": "r²SCAN", "program": "dft", "energy_above_hull_meV_per_atom": 12, "magnetic_order": "antiferromagnetic"}, "notes_on_the_results": {"notes": ["No value is given. PBEsol loses its moments, so the response would be of another state than the ground state's. Either state may be the real one.", "The remaining notes are on the crystal's structure and ground state.", "Only some starts reach its moments, and DFT often gives such a metal moments that the real one lacks, so this one's may not be real.", "In its magnetic order, a distortion strains the crystal by up to 0.4% and shifts atoms by up to 0.02 Å, which is averaged out in the structure that is given."]}, "run_times": {"this_property": ["PBEsol single point, 2 runs (18 atoms): 43 s (32 k-points, spin-polarised) and 55 s (300 k-points) on 4 vCPUs (Intel Xeon).", "PBEsol single point (18 atoms, 300 k-points, spin-polarised): 84 s on 16 vCPUs (Intel Xeon).", "PBEsol relaxation (18 atoms, 135 k-points, 6 steps): 26 s on 16 vCPUs (Intel Xeon).", "Together these used 36 vCPU-minutes."]}}